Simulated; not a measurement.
{"formula": "Sr2Pt4Sn3Sb", "space_group": "P-4m2", "property": "relaxed structure and formation energy", "method": {"name": "r²SCAN", "program": "our DFT code", "known_error": "On alloys and other crystals with few anions or none in our tests, it missed measured formation enthalpies by 0.05 eV per atom and volumes by 1.5% on average. Its competing phases and elements may have used any of our builds. Put on one zero, their energies agreed within 0.13 meV per atom in nine of ten, but about one magnetic run in fifty ended in another state."}, "notes": ["A learned potential took the relaxation's first steps, and DFT finished it. No distortion of lower symmetry was looked for, except any that an order of spins or orbitals brings, so the crystal may be unstable against one.", "The values with spin–orbit coupling rest on a further run, with no atom moved. All the others leave it out. In our tests on six compounds, our DFT code and VASP differed by 0.01 eV per atom on average in the coupling's effect on the formation energy.", "The hull is built from a list of measured and predicted phases of these elements, in the same method. Most of those were relaxed by a learned potential and then loosely by DFT, which in a few left the potential's cell as it was.", "In our tests the cohesive energies of 22 transition metals missed by 0.4 eV per atom on average, and a compound carries its elements' errors in proportion.", "The states at the Fermi level are averaged over about 0.1 eV.", "A label such as Pt1 counts that element's sites, in the structure's order.", "The formation energy is relative to fcc Sr (ferromagnetic in r²SCAN, unlike the real metal; the moments lower that metal by about 8 meV per Sr atom), fcc Pt, grey Sn and rhombohedral Sb.", "Our list of phases has no other structure of this formula, so none was compared.", "r²SCAN puts grey tin, the reference for Sn, about 0.1 eV per atom too far below white tin, the metal (against the real difference in Mehl et al., arXiv:2010.07168). So a metal's formation energy can be about 0.1 eV too high for each Sn atom, as our fit to measured intermetallics also finds, with a wide scatter. That changes its energy above the hull only where elemental Sn is a competing phase."], "structure": {"cell": {"a": 4.719, "c": 10.474}, "sites": [["Sr", "2g", 0, 0.5, 0.2448], ["Pt", "1a", 0, 0, 0], ["Pt", "1b", 0.5, 0.5, 0], ["Pt", "2g", 0, 0.5, 0.6245], ["Sn", "1c", 0.5, 0.5, 0.5], ["Sn", "2g", 0, 0.5, 0.8786], ["Sb", "1d", 0, 0, 0.5]], "relaxed_in": "r²SCAN", "before_relaxation": {"source": "a calculated one from the Alexandria database", "space_group": "P-4m2", "cell": {"a": 4.729, "c": 10.662}, "sites": [["Sr", "2g", 0, 0.5, 0.2425], ["Pt", "1a", 0, 0, 0], ["Pt", "1b", 0.5, 0.5, 0], ["Pt", "2g", 0, 0.5, 0.6274], ["Sn", "1c", 0.5, 0.5, 0.5], ["Sn", "2g", 0, 0.5, 0.878], ["Sb", "1d", 0, 0, 0.5]]}}, "values": {"formation_energy_eV_per_atom": -0.842, "energy_above_hull_meV_per_atom": 37, "cohesive_energy_eV_per_atom": 4.71, "band_gap_eV": 0.0, "states_at_fermi_level_per_eV_per_atom": 0.44, "unenhanced_sommerfeld_coefficient_mJ_per_K2_per_mol_of_atoms": 1.04, "density_g_per_cm3": 10.2, "volume_Å3_per_atom": 23.33, "magnetic_order": "none", "formation_energy_with_spin_orbit_eV_per_atom": -0.812, "band_gap_with_spin_orbit_eV": 0.0, "states_at_fermi_level_with_spin_orbit_per_eV_per_atom": 0.46, "dimensions_of_bonding": 3, "is_polar": false, "nearest_neighbours_Å": {"Pt–Sn": 2.66, "Pt–Sb": 2.7, "Sr–Pt": 3.48}, "neighbours": {"Sr": "8 Pt (4 at 3.48 and 4 at 3.61 Å), 6 Sn (2 at 3.57 and 4 at 3.58 Å) and 2 Sb at 3.57 Å [1 more Sn at 3.83 Å]", "Pt1 and Pt2": "4 Sn at 2.68 Å, 4 Pt at 3.34 Å and 4 Sr at 3.48 Å", "Pt3": "3 Sn (1 at 2.66 and 2 at 2.70 Å), 2 Sb at 2.70 Å and 4 Sr at 3.61 Å", "Sn1": "4 Pt at 2.70 Å, 4 Sb at 3.34 Å and 4 Sr at 3.57 Å", "Sn2": "5 Pt (1 at 2.66 and 4 at 2.68 Å) and 4 Sr at 3.58 Å [1 more Sr at 3.83 Å]", "Sb": "4 Pt at 2.70 Å, 4 Sn at 3.34 Å and 4 Sr at 3.57 Å"}, "lowest_mixture_of_other_formulas": [{"formula": "SrPt2Sn2", "space_group": "P2_1/m", "share_of_atoms": 0.5, "formation_energy_eV_per_atom": -0.862, "structure_is_from": "OQMD"}, {"formula": "SrPtSb", "space_group": "I4_1md", "share_of_atoms": 0.3, "formation_energy_eV_per_atom": -1.09, "structure_is_from": "Alexandria"}, {"formula": "PtSn", "space_group": "P6_3/mmc", "share_of_atoms": 0.2, "formation_energy_eV_per_atom": -0.607, "structure_is_from": "the Materials Project"}], "energy_above_that_mixture_meV_per_atom": 37}, "notes_on_the_results": {"notes": ["No lower state came from starting with parallel spins."]}, "run_times": {"relaxation_and_ground_state": ["The learned potential PET-MAD, first guess at the structure, which DFT may not use (10 atoms): 23 s on 4 vCPUs (AMD EPYC).", "Our DFT code, r²SCAN single point, 5 runs (10 atoms): from 15 s (144 k-points, light settings) to 39 s (384 k-points) on 4 vCPUs (AMD EPYC), summing to 2.1 min.", "Our DFT code, r²SCAN relaxation (10 atoms, 192 k-points, 5 steps): 14 s on 16 vCPUs (AMD EPYC).", "Our DFT code, r²SCAN single point with band energies (10 atoms, 196 k-points, bands at 121 k-points): 18 s on 16 vCPUs (AMD EPYC).", "Our DFT code, r²SCAN single point with density of states (10 atoms, 72 k-points, 576-point k-mesh for the density of states): 27 s on 4 vCPUs (AMD EPYC).", "Our DFT code, r²SCAN+SOC single point with density of states (10 atoms, 72 k-points, 576-point k-mesh for the density of states): 31 s on 16 vCPUs (AMD EPYC).", "Together these used 29 vCPU-minutes."]}}